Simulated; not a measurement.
{"formula": "MnCo", "space_group": "Pm-3m", "property": "relaxed structure and formation energy", "method": {"name": "r²SCAN", "program": "dft", "known_error": "On magnetic metals in our tests, it missed measured formation enthalpies by 0.08 eV per atom and volumes by 2% on average. Its competing phases and elements may have used one too. Put on one zero, their energies agreed within 0.13 meV per atom in nine of ten, but about one magnetic run in fifty ended in another state."}, "notes": ["A learned potential took the relaxation's first steps, and DFT finished it. No distortion of lower symmetry was looked for, except any that an order of spins or orbitals brings, so the crystal may be unstable against one.", "The hull is built from a list of measured and predicted phases of these elements, in the same method. Most of those were relaxed by a learned potential and then loosely by DFT, which in a few left the potential's cell as it was.", "In our tests the cohesive energies of 22 transition metals missed by 0.4 eV per atom on average, and a compound carries its elements' errors in proportion.", "The states at the Fermi level are averaged over about 0.1 eV.", "The formation energy is relative to antiferromagnetic δ-Mn (lower in r²SCAN than its usual form) and ferromagnetic fcc Co (lower in r²SCAN than its usual form).", "The relaxed crystal is itself among the listed phases, one from the Materials Project.", "r²SCAN puts the magnetic metals Cr, Fe and Co too low in energy beside many of their compounds, so one that has been made can seem unstable, most of all where that element is among its competing phases. In our tests, the formation energies of CoSb, Co₂P, Zr₂Co, HfCo₂, FeGe, FeSi and Cr₃Si lay about 0.1 to 0.2 eV per atom above measured ones, but those of Pt's alloys with Cr or Fe (CrPt₃, FePt, FePt₃ and Fe₃Pt) lay about as far below.", "r²SCAN can give a metal moments that are too large, or that the real one lacks, and can choose the wrong order.", "r²SCAN's large moments on Mn made several metals' volumes over 5% too large in our tests."], "values": {"formation_energy_eV_per_atom": -0.118, "energy_above_hull_meV_per_atom": 71, "cohesive_energy_eV_per_atom": 4.1, "band_gap_eV": 0.0, "states_at_fermi_level_per_eV_per_atom": 0.74, "unenhanced_sommerfeld_coefficient_mJ_per_K2_per_mol_of_atoms": 1.75, "density_g_per_cm3": 8.25, "volume_Å3_per_atom": 11.47, "magnetic_order": "ferromagnetic", "kind_of_order_is_decided_in_this_method": true, "net_moment_μB_per_formula_unit": 4.04, "dimensions_of_bonding": 3, "is_polar": false, "nearest_neighbours_Å": {"Mn–Co": 2.46}, "neighbours": {"Mn": "8 Co at 2.46 Å and 6 Mn at 2.84 Å", "Co": "8 Mn at 2.46 Å and 6 Co at 2.84 Å"}, "lowest_mixture_of_other_formulas": [{"formula": "MnCo2", "space_group": "Cmmm", "share_of_atoms": 0.5, "formation_energy_eV_per_atom": -0.151, "structure_is_from": "our own calculations"}, {"formula": "Mn2Co", "space_group": "I4/mmm", "share_of_atoms": 0.5, "formation_energy_eV_per_atom": -0.227, "structure_is_from": "our own calculations"}], "energy_above_that_mixture_meV_per_atom": 71}, "structure": {"cell": {"a": 2.841}, "sites": [["Mn", "1a", 0, 0, 0], ["Co", "1b", 0.5, 0.5, 0.5]], "relaxed_in": "r²SCAN", "before_relaxation": {"source": "a calculated one from the Materials Project", "space_group": "Pm-3m", "cell": {"a": 2.854}, "sites": [["Mn", "1a", 0, 0, 0], ["Co", "1b", 0.5, 0.5, 0.5]]}}, "notes_on_the_results": {"notes": ["Learned potentials relaxed some other structures of this formula and put them higher, and DFT didn't calculate them. The nearest is in space group P4/mmm, and is estimated to lie about 210 meV per atom higher."]}, "run_times": {"relaxation_and_ground_state": ["The learned potential PET-OMat, first guess at the structure, which DFT may not use (2 atoms): 10 s on 4 vCPUs (AMD EPYC).", "r²SCAN single point, 7 runs (spin-polarised): from 6 s (2 atoms, 500 k-points) to 16 s (8 atoms, 864 k-points, light settings) on 4 vCPUs, summing to 75 s.", "r²SCAN single point, 2 runs (8 atoms, 864 k-points, spin-polarised): 7 s (light settings) and 10 s on 16 vCPUs (AMD EPYC).", "r²SCAN relaxation, 3 runs (spin-polarised): from 16 s (2 atoms, 4,000 k-points, 5 steps) to 26 s (2 atoms, 9,826 k-points, 2 steps) on 4 vCPUs, summing to 58 s.", "r²SCAN relaxation, 6 runs (spin-polarised): from 9 s (8 atoms, 378 k-points, 7 steps) to 41 s (4 atoms, 4,096 k-points, 4 steps) on 16 vCPUs, summing to 1.8 min.", "r²SCAN single point, 2 runs (spin-polarised, light settings): 25 s (2 atoms, 3,456 k-points) and 61 s (8 atoms, 864 k-points) on 4 vCPUs (AMD EPYC).", "r²SCAN single point (8 atoms, 864 k-points, spin-polarised, light settings): 96 s on 16 vCPUs (AMD EPYC).", "r²SCAN single point, with its SCF unconverged (8 atoms, 864 k-points, spin-polarised, light settings): 5.7 min on 4 vCPUs (AMD EPYC).", "r²SCAN single point with band energies (2 atoms, 9,826 k-points, bands at 285 k-points, spin-polarised): 20 s on 4 vCPUs (Intel Xeon).", "Together these used 98 vCPU-minutes."]}}